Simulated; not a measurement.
{"formula": "BaAu4Ga", "space_group": "C2/m", "property": "relaxed structure and formation energy", "method": {"name": "r²SCAN", "program": "dft", "known_error": "On alloys and other crystals with few anions or none in our tests, it missed measured formation enthalpies by 0.05 eV per atom and volumes by 1.5% on average. Its competing phases and elements may have used any of our builds. Put on one zero, their energies agreed within 0.13 meV per atom in nine of ten, but about one magnetic run in fifty ended in another state."}, "notes": ["A learned potential took the relaxation's first steps, and DFT finished it. No distortion of lower symmetry was looked for, except any that an order of spins or orbitals brings, so the crystal may be unstable against one.", "The values with spin–orbit coupling rest on a further run, with no atom moved. All the others leave it out.", "The hull is built from a list of measured and predicted phases of these elements, in the same method. Most of those were relaxed by a learned potential and then loosely by DFT, which in a few left the potential's cell as it was.", "In our tests the cohesive energies of 22 transition metals missed by 0.4 eV per atom on average, and a compound carries its elements' errors in proportion.", "The states at the Fermi level are averaged over about 0.1 eV.", "A label such as Au1 counts that element's sites, in the structure's order.", "The formation energy is relative to bcc Ba, fcc Au and α-Ga.", "Our list of phases has no other structure of this formula, so none was compared."], "structure": {"cell": {"a": 10.578, "b": 7.329, "c": 7.382, "beta": 109.63}, "sites": [["Ba", "4i", 0.1732, 0, 0.7835], ["Au", "4g", 0, 0.2935, 0], ["Au", "4i", 0.1678, 0, 0.227], ["Au", "8j", 0.1126, 0.2959, 0.4264], ["Ga", "4i", 0.41, 0, 0.2486]], "relaxed_in": "r²SCAN", "before_relaxation": {"source": "a calculated one from the Alexandria database", "space_group": "C2/m", "cell": {"a": 10.777, "b": 7.543, "c": 7.306, "beta": 109.72}, "sites": [["Ba", "4i", 0.171, 0, 0.7821], ["Au", "4g", 0, 0.2892, 0], ["Au", "4i", 0.1684, 0, 0.2362], ["Au", "8j", 0.1131, 0.2989, 0.427], ["Ga", "4i", 0.4085, 0, 0.2477]]}}, "values": {"formation_energy_eV_per_atom": -0.498, "energy_above_hull_meV_per_atom": 60, "cohesive_energy_eV_per_atom": 3.59, "band_gap_eV": 0.0, "states_at_fermi_level_per_eV_per_atom": 0.35, "unenhanced_sommerfeld_coefficient_mJ_per_K2_per_mol_of_atoms": 0.82, "density_g_per_cm3": 12.26, "volume_Å3_per_atom": 22.46, "magnetic_order": "none", "formation_energy_with_spin_orbit_eV_per_atom": -0.494, "band_gap_with_spin_orbit_eV": 0.0, "states_at_fermi_level_with_spin_orbit_per_eV_per_atom": 0.37, "dimensions_of_bonding": 3, "is_polar": false, "nearest_neighbours_Å": {"Au–Ga": 2.51, "Ba–Au": 3.29}, "neighbours": {"Ba": "12 Au at 3.29 to 3.62 Å and 3 Ga (1 at 3.51 and 2 at 3.76 Å)", "Au1": "2 Ga at 2.78 Å, 5 Au (2 at 2.93, 2 at 2.97 and 1 at 3.03 Å) and 4 Ba (2 at 3.54 and 2 at 3.62 Å)", "Au2": "1 Ga at 2.51 Å, 6 Au (2 at 2.79, 2 at 2.93 and 2 at 3.19 Å) and 2 Ba at 3.29 and 3.58 Å", "Au3": "2 Ga at 2.58 and 2.90 Å, 6 Au at 2.79 to 3.19 Å and 3 Ba (1 at 3.31, 1 at 3.48 and 1 at 3.62 Å)", "Ga": "7 Au at 2.51 to 2.90 Å, 3 Ba (1 at 3.51 and 2 at 3.76 Å) and 1 Ga at 3.56 Å"}, "lowest_mixture_of_other_formulas": [{"formula": "BaAu5Ga2", "space_group": "Pnma", "share_of_atoms": 0.667, "formation_energy_eV_per_atom": -0.511, "structure_is_by_analogy": true}, {"formula": "BaAu2", "space_group": "P6/mmm", "share_of_atoms": 0.167, "formation_energy_eV_per_atom": -0.816, "structure_is_from": "the Materials Project"}, {"formula": "BaAu5", "space_group": "P6/mmm", "share_of_atoms": 0.167, "formation_energy_eV_per_atom": -0.486, "structure_is_from": "the Materials Project"}], "energy_above_that_mixture_meV_per_atom": 60}, "notes_on_the_results": {"notes": ["No lower state came from starting with parallel spins."]}, "run_times": {"relaxation_and_ground_state": ["The learned potential PET-MAD, first guess at the structure, which DFT may not use (12 atoms): 18 s on 4 vCPUs (AMD EPYC).", "r²SCAN single point, 2 runs (12 atoms): 22 s (45 k-points, spin-polarised) and 26 s (144 k-points, light settings) on 4 vCPUs (Intel Xeon).", "r²SCAN single point, 3 runs (12 atoms): from 10 s (384 k-points) to 24 s (144 k-points, spin-polarised, light settings) on 16 vCPUs, summing to 49 s.", "r²SCAN relaxation, 2 runs (12 atoms, 6 steps): 12 s (144 k-points) and 25 s (384 k-points) on 16 vCPUs (AMD EPYC).", "r²SCAN single point with band energies (12 atoms, 180 k-points, bands at 242 k-points): 12 s on 16 vCPUs (AMD EPYC).", "r²SCAN single point with density of states (12 atoms, 72 k-points, 576-point k-mesh for the density of states): 26 s on 16 vCPUs (Intel Xeon).", "r²SCAN+SOC single point with density of states (12 atoms, 72 k-points, 576-point k-mesh for the density of states): 42 s on 16 vCPUs (AMD EPYC).", "Together these used 49 vCPU-minutes."]}}